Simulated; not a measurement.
{"formula": "BaMn2Sn2", "space_group": "I4/mmm", "property": "magnetic ground state among collinear orders", "method": {"name": "r²SCAN", "program": "dft", "known_error": "On metals of V to Ni other than oxides and halides in our tests, it told rightly whether a magnet has a net moment or is an antiferromagnet in 82 of 96, made strong magnets' net moments 14% too large on average, and gave moments to 13 of 22 that have no magnetic order. Its competing phases and elements may have used one too. Put on one zero, their energies agreed within 0.13 meV per atom in nine of ten, but about one magnetic run in fifty ended in another state."}, "notes": ["The moments are spins alone, and a site's is that within a sphere whose radius is about 0.4 of its atom's shortest bond.", "The values with spin–orbit coupling rest on a further run, with no atom moved and the spins started along c. All the others leave it out.", "r²SCAN can give a metal moments that are too large, or that the real one lacks, and can choose the wrong order.", "r²SCAN's large moments on Mn made several metals' volumes over 5% too large in our tests."], "caution": "Some of these results are doubtful; see the notes after them.", "values": {"magnetic_order": "antiferromagnetic", "kind_of_order_is_decided_in_this_method": true, "net_moment_μB_per_formula_unit": 0.0, "site_moments_μB": {"Mn": [4.15, -4.15]}, "with_spin_orbit": {"sizes_of_spin_moments_μB": {"Mn": 4.14}}, "without_it_on_the_same_k_points": {"sizes_of_spin_moments_μB": {"Mn": 4.14}}, "list_of_orders": [{"order": "the ground state's order (spins opposed in all of the Mn–Mn pairs at 3.35 Å and all at 6.03 Å)", "energy_meV_per_magnetic_atom": -74}, {"order": "spins opposed in all of the Mn–Mn pairs at 3.35 Å and none at 6.03 Å", "energy_meV_per_magnetic_atom": -18.0}, {"order": "parallel spins", "energy_meV_per_magnetic_atom": 0}, {"order": "spins opposed in none of the Mn–Mn pairs at 3.35 Å and all at 6.03 Å", "energy_meV_per_magnetic_atom": 29}]}, "structure": {"cell": {"a": 4.752, "c": 11.771}, "sites": [["Ba", "2a", 0, 0, 0], ["Mn", "4d", 0, 0.5, 0.25], ["Sn", "4e", 0, 0, 0.3735]], "relaxed_in": "r²SCAN", "starting_structure": "a calculated one from the Materials Project"}, "ground_state": {"method": "r²SCAN", "program": "dft", "energy_above_hull_meV_per_atom": 0}, "notes_on_the_results": {"notes": ["By their coarse meshes of k-points, the list's energies can be several meV off.", "Spins are opposed in all of the Mn–Mn pairs at 3.36 Å and in none at 4.75 Å. The spins form alternating (101) layers, 2.2 Å apart.", "This is the lowest state found from seven collinear starts. The list's distances and energies, per Mn, are from rougher runs with fewer k-points, on the structure relaxed from parallel spins. With the two compared states relaxed and with the full k-points, this state lies 95 meV per Mn below parallel spins. The list leaves out further states, from +32 up."]}}